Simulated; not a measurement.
{"formula": "ScAlN2", "space_group": "Pmc2_1", "property": "second-order optical susceptibility", "method": {"name": "r²SCAN perturbation theory to third order, for the electrons at low frequency with the ions held", "program": "The DFT code, with our own scripts for the figures over directions", "known_error": "In our tests on 17 crystals with gaps over 1.5 eV in r²SCAN, a main entry was typically 15% from the one measured with infrared light and at worst 3 times it, in NaNO₂, and small entries were far rougher."}, "notes": ["The response has local fields but no excitons, and keeps r²SCAN's own gap, which is about 3.6 eV on its k-mesh, though a mesh can miss the band edges.", "d is half of χ⁽²⁾, in Voigt's notation with x, y and z along a, b and c. Symmetry, and Kleinman's at low frequency, gives the entries that aren't listed, and all change sign in the inverted crystal.", "A powder's d is Kurtz and Perry's root mean square over orientations, which ignores phase matching. The largest d is a size, without its sign.", "Miller's ratio is the powder's d over the cube of the mean linear susceptibility.", "The remaining notes are on the crystal's structure and ground state.", "The gap in r²SCAN is typically 20 to 30% too narrow, by our tests."], "values": {"powder_d_pm_per_V": 5.58, "largest_d_with_pump_and_harmonic_polarised_alike_pm_per_V": 6.92, "light_polarised_for_that_d": "at θ = 58° from z and φ = 0° from x", "d_pm_per_V": {"d31": 6.59, "d32": 5.28, "d33": -4.1}, "refractive_indices_for_light_polarised": {"along a": 2.318, "along b": 2.278, "along c": 2.36}, "miller_ratio_pm_per_V": 0.067}, "structure": {"cell": {"a": 3.323, "b": 5.904, "c": 4.952}, "sites": [["Sc", "2a", 0, 0.1755, 0], ["Al", "2b", 0.5, 0.3403, 0.4814], ["N", "2a", 0, 0.1831, 0.5643], ["N", "2b", 0.5, 0.3594, 0.1015]], "relaxed_in": "r²SCAN", "starting_structure": "an ordered model of a disordered alloy, made by putting other elements into a structure from the Materials Project or the Crystallography Open Database and relaxing it with the learned potential PET-OMat"}, "ground_state": {"method": "r²SCAN", "program": "dft", "energy_above_hull_meV_per_atom": 197, "magnetic_order": "none"}, "notes_on_the_results": {"notes": ["The remaining notes are on the crystal's structure and ground state.", "Another structure of this formula, one from the Materials Project in space group Pna2_1, lies 20 meV per atom below the crystal."]}, "run_times": {"this_property": ["r²SCAN DFPT Raman tensors and χ⁽²⁾ with their ground state (8 atoms, 60 k-points, 140-point k-mesh for the density and further k-points of its own for the field's response): 30 s on 16 vCPUs (AMD EPYC)."]}}